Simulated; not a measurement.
{"formula": "PbO2", "space_group": "P4_2/mnm", "property": "relaxed structure and ground state", "method": {"name": "PBEsol", "program": "VASP 6.6.1", "in_general": "The crystal is relaxed with density functional theory in VASP, a plane-wave PAW code, using PBEsol, a GGA functional, with spin. DFT starts from a learned potential's guess (PET-MAD or PET-OMat) where that lies near the starting structure, and from the starting structure too where the guess goes far. A few collinear magnetic orders are tried wherever a moment survives, and the relaxation keeps the starting symmetry unless such an order lowers it. All this is at 0 K, for perfectly ordered crystals, without zero-point energy, spin–orbit coupling, a Hubbard U or long-range dispersion forces. VASP gives the energies, forces and stresses, and our own optimiser moves the atoms and the cell, with the stress corrected for the finite cutoff."}, "values": {"volume_Å3_per_atom": 14.25, "density_g_per_cm3": 9.29, "formation_energy_eV_per_atom": -0.868, "band_gap_eV": 0.0, "magnetic_order": "none"}, "structure": {"cell": {"a": 5.006, "c": 3.412}, "sites": [["Pb", "2a", 0, 0, 0], ["O", "4f", 0.3077, 0.3077, 0]], "relaxed_in": "PBEsol", "starting_structure": "a measured one from the Crystallography Open Database", "before_relaxation": {"space_group": "P4_2/mnm", "cell": {"a": 4.958, "c": 3.388}, "sites": [["Pb", "2a", 0, 0, 0], ["O", "4f", 0.3072, 0.3072, 0]]}}, "measured": ["Measured at an unlisted temperature: a = 4.958 Å and c = 3.388 Å (Bolzan et al., Acta Crystallographica B, 1997; COD 9014175). The relaxed volume is 2.7% larger. In the measured cell, the relaxed fractional coordinates put every atom within 0.01 Å of its measured place."], "notes_on_the_results": {"notes": ["Relaxed PbO₂: space group P4_2/mnm, 6 atoms in the primitive cell, 14.25 Å³ per atom, 9.29 g/cm³", "Neighbours: Pb has 6 O at 2.18 Å [PbO₆ octahedron, angles 77 to 103°]. O has 3 Pb at 2.18 Å. The shortest Pb–Pb distance is 3.41 Å.", "Formation energy: −0.868 eV per atom, from fcc Pb (space group Fm-3m) and O₂ molecules.", "Magnetism: no moments survive from a start with parallel spins.", "Band gap (PBEsol): none, or under 0.05 eV, as the valence and conduction bands touch or nearly do. The density of states at the Fermi level, averaged over about 0.1 eV, is 0.07 per eV per atom."]}, "run_times": {"this_calculation": ["VASP, PBEsol single point, 2 runs (6 atoms): 11 s (216 k-points) and 17 s (54 k-points, spin-polarised, light settings) on 16 vCPUs.", "The learned potential PET-OMat, finite-difference Hessian to precondition DFT's relaxation (6 atoms): 8 s on 4 vCPUs (AMD EPYC).", "VASP, PBEsol relaxation (6 atoms, 175 k-points, 3 steps): 38 s on 16 vCPUs (AMD EPYC).", "VASP, PBEsol single point with band energies (6 atoms, 216 k-points, bands at 679 k-points): 98 s on 16 vCPUs (AMD EPYC).", "Together these used 44 vCPU-minutes."]}}